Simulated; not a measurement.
{"formula": "Hf6Co7Al16", "space_group": "Fm-3m", "property": "relaxed structure and formation energy", "method": {"name": "r²SCAN", "program": "dft", "known_error": "On magnetic metals in our tests, it missed measured formation enthalpies by 0.08 eV per atom and volumes by 2% on average. Its competing phases and elements may have used one too. Put on one zero, their energies agreed within 0.13 meV per atom in nine of ten, but about one magnetic run in fifty ended in another state."}, "notes": ["A learned potential took the relaxation's first steps, and DFT finished it. No distortion of lower symmetry was looked for, except any that an order of spins or orbitals brings, so the crystal may be unstable against one.", "The values with spin–orbit coupling rest on a further run, with no atom moved and the spins started along c. All the others leave it out.", "The hull is built from a list of measured and predicted phases of these elements, in the same method. Most of those were relaxed by a learned potential and then loosely by DFT, which in a few left the potential's cell as it was.", "In our tests the cohesive energies of 22 transition metals missed by 0.4 eV per atom on average, and a compound carries its elements' errors in proportion.", "The states at the Fermi level are averaged over about 0.1 eV.", "A label such as Co1 counts that element's sites, in the structure's order.", "The formation energy is relative to hcp Hf, ferromagnetic fcc Co (lower in r²SCAN than its usual form) and fcc Al.", "Our list of phases has no other structure of this formula, so none was compared.", "r²SCAN puts the magnetic metals Cr, Fe and Co too low in energy beside many of their compounds, so one that has been made can seem unstable, most of all where that element is among its competing phases. In our tests, the formation energies of CoSb, Co₂P, Zr₂Co, HfCo₂, FeGe, FeSi and Cr₃Si lay about 0.1 to 0.2 eV per atom above measured ones, but those of Pt's alloys with Cr or Fe (CrPt₃, FePt, FePt₃ and Fe₃Pt) lay about as far below.", "r²SCAN can give a metal moments that are too large, or that the real one lacks, and can choose the wrong order."], "structure": {"cell": {"a": 11.923}, "sites": [["Hf", "24e", 0.3039, 0, 0], ["Co", "4a", 0, 0, 0], ["Co", "24d", 0, 0.25, 0.25], ["Al", "32f", 0.1183, 0.1183, 0.1183], ["Al", "32f", 0.3337, 0.3337, 0.3337]], "relaxed_in": "r²SCAN", "before_relaxation": {"source": "a calculated one from the Materials Project", "space_group": "Fm-3m", "cell": {"a": 11.994}, "sites": [["Hf", "24e", 0.3082, 0, 0], ["Co", "4a", 0, 0, 0], ["Co", "24d", 0, 0.25, 0.25], ["Al", "32f", 0.1184, 0.1184, 0.1184], ["Al", "32f", 0.3353, 0.3353, 0.3353]]}}, "values": {"formation_energy_eV_per_atom": -0.536, "energy_above_hull_meV_per_atom": 0, "cohesive_energy_eV_per_atom": 4.97, "band_gap_eV": 0.0, "states_at_fermi_level_per_eV_per_atom": 0.56, "unenhanced_sommerfeld_coefficient_mJ_per_K2_per_mol_of_atoms": 1.31, "density_g_per_cm3": 7.5, "volume_Å3_per_atom": 14.61, "magnetic_order": "ferrimagnetic", "kind_of_order_is_decided_in_this_method": true, "net_moment_μB_per_formula_unit": 6.42, "formation_energy_with_spin_orbit_eV_per_atom": -0.537, "band_gap_with_spin_orbit_eV": 0.0, "states_at_fermi_level_with_spin_orbit_per_eV_per_atom": 0.57, "dimensions_of_bonding": 3, "is_polar": false, "nearest_neighbours_Å": {"Co–Al": 2.43, "Hf–Al": 2.83}, "neighbours": {"Hf": "8 Al (4 at 2.83 and 4 at 2.98 Å), 4 Co at 3.05 Å and 4 Hf at 3.31 Å", "Co1": "8 Al at 2.44 Å [cube]", "Co2": "8 Al (4 at 2.43 and 4 at 2.63 Å) and 4 Hf at 3.05 Å [icosahedron]", "Al1": "4 Co (1 at 2.44 and 3 at 2.63 Å), 6 Al (3 at 2.69 and 3 at 2.82 Å) and 3 Hf at 2.98 Å", "Al2": "3 Co at 2.43 Å, 6 Al (3 at 2.69 and 3 at 2.82 Å) and 3 Hf at 2.83 Å [icosahedron]"}, "lowest_mixture_of_other_formulas": [{"formula": "HfAl2", "space_group": "P6_3/mmc", "share_of_atoms": 0.517, "formation_energy_eV_per_atom": -0.512, "structure_is_from": "the Materials Project"}, {"formula": "CoAl", "space_group": "Pm-3m", "share_of_atoms": 0.345, "formation_energy_eV_per_atom": -0.537, "structure_is_from": "the Materials Project"}, {"formula": "Co2HfAl", "space_group": "Fm-3m", "share_of_atoms": 0.138, "formation_energy_eV_per_atom": -0.554, "structure_is_from": "the Materials Project"}], "energy_above_that_mixture_meV_per_atom": -9}, "notes_on_the_results": {"notes": ["The relaxed crystal is itself among the listed phases, one from the Materials Project, and the Materials Project or the COD lists a sample in its space group."]}, "run_times": {"relaxation_and_ground_state": ["The learned potential PET-OMat, first guess at the structure, which DFT may not use (29 atoms): 10 s on 4 vCPUs (AMD EPYC).", "r²SCAN single point (29 atoms, 3×3×3 k-mesh, spin-polarised): 62 s on 4 vCPUs (Intel Xeon).", "r²SCAN single point, 9 runs (spin-polarised, light settings): from 22 s (29 atoms, 5×5×5 k-mesh) to 9.0 min (58 atoms, 64 k-points) on 16 vCPUs (AMD EPYC), summing to 19 min.", "r²SCAN single point (29 atoms, 5×5×5 k-mesh, spin-polarised, light settings): 4.1 min on 32 vCPUs (AMD EPYC).", "r²SCAN relaxation (29 atoms, 5×5×5 k-mesh, spin-polarised, 5 steps): 25 s on 16 vCPUs (AMD EPYC).", "r²SCAN single point (29 atoms, 5×5×5 k-mesh, light settings): 13 s on 4 vCPUs (AMD EPYC).", "r²SCAN single point, 6 runs (spin-polarised): from 7 s (29 atoms, 5×5×5 k-mesh, light settings) to 3.0 min (58 atoms, 64 k-points, light settings) on 16 vCPUs, summing to 4.9 min.", "r²SCAN single point with band energies (29 atoms, 6×6×6 k-mesh, bands at 29 k-points, spin-polarised): 32 s on 16 vCPUs (AMD EPYC).", "r²SCAN single point with density of states (29 atoms, 4×4×4 k-mesh, 8×8×8 k-mesh for the density of states, spin-polarised): 17 s on 16 vCPUs (AMD EPYC).", "r²SCAN+SOC single point with density of states (29 atoms, 4×4×4 k-mesh, 8×8×8 k-mesh for the density of states): 12 min on 16 vCPUs (AMD EPYC).", "Together these used 12 vCPU-hours."]}}